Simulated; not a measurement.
{"formula": "Au14InSn", "space_group": "P4/mmm", "property": "Mössbauer parameters", "of": {"nucleus": "197Au"}, "method": {"name": "r²SCAN", "program": "dft", "known_error": "Those of linear gold(I) were 11 to 38% too small, and those of square-planar gold(III) up to 1.9 mm/s off, most of all where the measured one is near zero."}, "notes": ["Spin–orbit coupling is left out, which can move the gradients at and beside Au, In and Sn. In our tests it moved some heavy elements' by next to nothing, and Bi's in Bi₂Se₃ by over half."], "caution": "Some of these results are doubtful; see the notes after them.", "values": {"sites": {"Au1": {"isomer_shift_mm_per_s": null, "quadrupole_splitting_mm_per_s": 0.13}, "Au2": {"isomer_shift_mm_per_s": null, "quadrupole_splitting_mm_per_s": 0.36, "Vzz_1e21_V_per_m2": 3.39, "asymmetry": 0, "Vzz_axis": "along c"}, "Au3": {"isomer_shift_mm_per_s": null, "quadrupole_splitting_mm_per_s": -0.95, "Vzz_1e21_V_per_m2": -9.0, "asymmetry": 0.07, "Vzz_axis": "along c"}, "Au4": {"isomer_shift_mm_per_s": null, "quadrupole_splitting_mm_per_s": 0.12, "Vzz_1e21_V_per_m2": 1.11, "asymmetry": 0.23, "Vzz_axis": "along c"}, "Au5": {"isomer_shift_mm_per_s": null, "quadrupole_splitting_mm_per_s": -0.53, "Vzz_1e21_V_per_m2": -5.0, "asymmetry": 0.11, "Vzz_axis": "at right angles to c"}}}, "structure": {"cell": {"a": 5.967, "c": 8.131}, "sites": [["Au", "1a", 0, 0, 0], ["Au", "1c", 0.5, 0.5, 0], ["Au", "2e", 0, 0.5, 0.5], ["Au", "2f", 0, 0.5, 0], ["Au", "8r", 0.2487, 0.2487, 0.2464], ["In", "1b", 0, 0, 0.5], ["Sn", "1d", 0.5, 0.5, 0.5]], "relaxed_in": "r²SCAN", "starting_structure": "a calculated one from the Alexandria database"}, "ground_state": {"method": "r²SCAN", "program": "dft", "energy_above_hull_meV_per_atom": 32, "magnetic_order": "none"}, "notes_on_the_results": {"notes": ["The parameters are for atoms at rest. Velocities are for the γ ray of 77.3 keV. The splitting has the sign of eQVzz, for the ground level's tabulated quadrupole moment Q of +547 mb (Stone, IAEA, INDC(NDS)-0833, 2021). A site's number counts its element's sites in the structure's order.", "At Au1 the isomer shift comes out as −0.85 mm/s.", "At Au1, a coarser mesh of k-points changes the quadrupole splitting by 0.10 mm/s.", "So its gradient, in 10²¹ V/m², isn't given as a value: Vzz = +1.25 along c and η = 0.", "At Au2 the isomer shift comes out as −0.81 mm/s.", "At Au3 the isomer shift comes out as −0.06 mm/s.", "At Au3, a coarser mesh of k-points changes the quadrupole splitting by 0.05 mm/s.", "At Au4 the isomer shift comes out as −1.11 mm/s.", "At Au4, a coarser mesh of k-points changes the quadrupole splitting by 0.02 mm/s.", "At Au5 the isomer shift comes out as −0.43 mm/s.", "At Au5, a coarser mesh of k-points changes the quadrupole splitting by 0.05 mm/s.", "By Löwdin's projections in the DFT code, Au2's d orbitals hold 9.78 electrons, and dxy + dx²−y² − (dxz + dyz)/2 − dz² is +0.01, with z along the axis of Vzz; Au3's d orbitals hold 9.73 electrons, and dxy + dx²−y² − (dxz + dyz)/2 − dz² is −0.04, with z along the axis of Vzz; Au5's d orbitals hold 9.75 electrons, and dxy + dx²−y² − (dxz + dyz)/2 − dz² is −0.02, with z along the axis of Vzz. These counts move charge from anions to cations, so they compare only between sites with like neighbours, and to about 0.03 electron. A positive imbalance makes Vzz more positive, but uneven p orbitals, which aren't counted, often outweigh it.", "The isomer shift is against a source in Pt, from the density at the nucleus by a straight line that is fitted to the measured shifts of 12 sites. It misses those by nearly a fifth of their range, so the shift isn't given as a value.", "The remaining notes are on the crystal's structure and ground state.", "The crystal's relaxation moved far from the starting structure.", "The crystal's relaxation began in space group Amm2 with 16 atoms in the primitive cell, and ended within 0.03 Å of the higher symmetry of space group P4/mmm."]}, "run_times": {"this_property": ["r²SCAN single point with electric field gradients (16 atoms, 640 k-points): 2.4 min on 4 vCPUs (Intel Xeon).", "r²SCAN single point with electric field gradients on a coarser k-mesh as a check (16 atoms, 300 k-points): 2.7 min on 4 vCPUs (Intel Xeon).", "r²SCAN single point (16 atoms, 784 k-points): 2.4 min on 16 vCPUs (Intel Xeon).", "Together these used 58 vCPU-minutes."]}}